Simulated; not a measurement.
{"formula": "SrZn3Sn3", "space_group": "R-3m", "property": "orbital make-up of the electronic states", "method": {"name": "r²SCAN, with Löwdin's projections of the states", "program": "our DFT code", "known_error": "In our tests on 61 crystals, our DFT code and VASP agreed within 0.05 eV on a centre and 1 point on a share nine times in ten, but another choice of orbitals often changes a share by 10 to 60% of itself, and typically moves a centre by 0.1 eV, or by 0.3 for an early metal's d and 0.7 for a metal's p."}, "notes": ["Our DFT code projects the states on free atoms' orbitals, made orthogonal by Löwdin's method, and our own script averages over energy, so counts and shares are approximate.", "A shell's centre is the mean energy of the middle 80% of its filled states, over all its element's atoms, and its marks are the means around their 10% and 90% points. Its count includes its share of the bonds, so a formally empty shell has one too.", "In our tests against measurement (in arXiv:1505.05245 and arXiv:2007.11150), r²SCAN put the d states of Zn and Cd 1.6 to 3.2 eV too high.", "Energies are from the Fermi level, and states are counted down to −17 eV. A shell may have gaps between its marks, so its centre is a mean and needn't be a level. Weight in a distant band can pull a mark far out, and the centre too.", "Densities of states are of both spins, and are converged to about 5%, except beside narrow peaks and in dips. Those at the Fermi level are averaged over about 0.1 eV, so beside a steep edge they take in its tail.", "The rest of the states lies in shells that aren't named, such as most elements' outer s, or in no orbital, as between the atoms. Most metals' empty p shells aren't projected on, so their neighbours' counts and shares take in part of that weight.", "The empty d shell of Sr is projected on for the shares, and not for the counts.", "The d shell of Sr is wide enough to take in part of the neighbours' states, so its weight at the Fermi level can be too high.", "These states are calculated without spin–orbit coupling, which would split Sn 5p.", "The remaining notes are on the crystal's structure and ground state.", "r²SCAN puts grey tin, the reference for Sn, about 0.1 eV per atom too far below white tin, the metal (against the real difference in Mehl et al., arXiv:2010.07168). So a metal's formation energy can be about 0.1 eV too high for each Sn atom, as our fit to measured intermetallics also finds, with a wide scatter. That changes its energy above the hull only where elemental Sn is a competing phase."], "structure": {"cell": {"a": 6.694, "c": 26.17}, "sites": [["Sr", "6c", 0, 0, 0.1991], ["Zn", "18h", 0.1288, 0.8712, 0.6863], ["Sn", "18h", 0.1587, 0.8413, 0.5791]], "relaxed_in": "r²SCAN", "starting_structure": "a calculated one from the Alexandria database"}, "values": {"filled_shells": {"Zn 3d": {"electrons_per_atom": 10.0, "centre_eV": -7.59, "lower_mark_eV": -8.1, "upper_mark_eV": -7.1}, "Sn 5s": {"electrons_per_atom": 1.7, "centre_eV": -6.95, "lower_mark_eV": -9.5, "upper_mark_eV": -2.7}, "Sn 5p": {"electrons_per_atom": 3.2, "centre_eV": -2.48, "lower_mark_eV": -6.8, "upper_mark_eV": -0.5}}, "states_at_the_fermi_level_per_eV_per_atom": 0.35, "mean_states_per_eV_per_atom_in_ranges_from_the_fermi_level": {"−1.5 to 0 eV": 0.45, "−0.3 to 0 eV": 0.37, "0 to 0.3 eV": 0.28, "0 to 1.5 eV": 0.32}, "shares_at_the_fermi_level_percent": {"Sn 5p": 59, "Sr 4d": 12, "Sn 5s": 7, "Zn 3d": 1, "the rest": 21}, "states_at_the_fermi_level_per_eV_per_atom_of_its_element": {"Sr 4d": 0.3, "Zn 3d": 0.008, "Sn 5s": 0.058, "Sn 5p": 0.48}}, "ground_state": {"method": "r²SCAN", "program": "our DFT code", "energy_above_hull_meV_per_atom": 113, "magnetic_order": "none"}, "notes_on_the_results": {"notes": ["Within 1.5 eV of the Fermi level the density of states, per eV and atom and averaged over about 0.1 eV, is highest (0.53) at −0.90 eV. Within 1.5 eV of the Fermi level it is lowest (0.24) at +0.80 eV.", "The remaining notes are on the crystal's structure and ground state.", "The crystal's relaxation began in space group R-3 with 14 atoms in the primitive cell, and ended within 0.03 Å of the higher symmetry of space group R-3m."]}, "run_times": {"this_property": ["Our DFT code, r²SCAN single point with density of states, 2 runs (14 atoms, 7×7×7 k-mesh, 12×12×12 k-mesh for the density of states): 99 s to 2.0 min each on 16 vCPUs (Intel Xeon).", "Of these, the runs added for the analysis of the shells (methods run: r²SCAN) used 32 vCPU-minutes.", "Of these, the runs added for the analysis of the Fermi level (methods run: r²SCAN) used 26 vCPU-minutes.", "A calculation may also rest on runs that weren't added for it."]}}